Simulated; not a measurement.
{"formula": "Sr3In2As4", "space_group": "C2/m", "property": "effective masses", "method": {"name": "r²SCAN+rVV10 without spin–orbit coupling or phonons, as the bare bands' conductivity masses, averaged over each edge's carriers at 300 K", "program": "The DFT code and BoltzTraP2 26.3.1"}, "notes": ["A carrier's mass is the harmonic mean over directions.", "The distance to the next band is the least at one k-point, among the states within 0.1 eV of the edge.", "Coordinates of k are in the reciprocal axes of the conventional cell."], "caution": "Some of these results are doubtful; see the notes after them.", "structure": {"cell": {"a": 14.509, "b": 4.353, "c": 10.821, "beta": 128.52}, "sites": [["Sr", "2a", 0, 0, 0], ["Sr", "4i", 0.3779, 0, 0.2264], ["In", "4i", 0.3072, 0, 0.6572], ["As", "4i", 0.0902, 0, 0.3727], ["As", "4i", 0.3105, 0, 0.8977]], "relaxed_in": "r²SCAN+rVV10", "starting_structure": "a calculated one from the Alexandria database"}, "values": {"electron_mass_mₑ": 0.33, "electron_masses_by_direction_mₑ": {"along b": 0.13, "at 17° from a": 0.95, "at 17° from the normal to the ab plane": 2.5}, "electron_density_of_states_mass_mₑ": 0.87, "effective_density_of_conduction_states_at_300_K_per_cm3": 2e+19, "conduction_bottom_at": "zone-boundary point k = (1, 0, 0)", "distance_to_the_next_conduction_band_eV": 0.94, "hole_mass_mₑ": 0.44, "hole_masses_by_direction_mₑ": {"along b": 0.19, "at 6° from a": 0.67, "at 6° from the normal to the ab plane": 7.6}, "hole_density_of_states_mass_mₑ": 1.1, "effective_density_of_valence_states_at_300_K_per_cm3": 2.9e+19, "valence_top_at": "zone-boundary point k = (0, 0, 0.5)", "distance_to_the_next_valence_band_eV": 0.24}, "ground_state": {"method": "r²SCAN+rVV10", "program": "dft", "energy_above_hull_meV_per_atom": 60, "magnetic_order": "none"}, "notes_on_the_results": {"notes": ["The gap of these bands, 0.39 eV, is well under HSE06's with spin–orbit coupling, 0.69, so a light band's mass is probably too light.", "The remaining notes are on the crystal's structure and ground state.", "The crystal lies 60 meV per atom above another structure of this formula, one built by analogy with a form of Sr₃In₂P₄, in space group Pnnm.", "In r²SCAN+rVV10, a gap as narrow as this crystal's is often half the real one, or less."], "on_the_method": {"known_error": "These bands' gap is far from HSE06's, which our tests don't cover, and a light band's mass can then be off by a factor of two or more."}}, "run_times": {"this_property": ["r²SCAN+rVV10 single point with band energies, 6 runs (9 atoms, 108 k-points): from 7 s (bands at 58 k-points) to 15 s (bands at 256 k-points) on 16 vCPUs (AMD EPYC), summing to 70 s.", "r²SCAN+rVV10 single point with band energies (9 atoms, 108 k-points, bands at 2 k-points): 18 s on 4 vCPUs (Intel Xeon).", "BoltzTraP2, band interpolation and Boltzmann transport (9 atoms, 3 bands, 637 irreducible k-points): 27 s on 4 vCPUs (AMD EPYC).", "Together these used 22 vCPU-minutes."]}}